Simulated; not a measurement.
{"formula": "CuInGeSe4", "space_group": "I-4", "property": "surface energy and band edges", "of": {"face": "(1 0 1)", "terminations": ["Se, with Cu at 0.51 Å, Se at 0.99 Å and Ge at 1.77 Å beneath it as cut", "Se, with In at 0.66 Å, Se at 1.30 Å and Ge at 1.93 Å beneath it as cut"]}, "method": {"name": "r²SCAN+rVV10 on a slab", "program": "dft"}, "notes": ["The cut breaks 2.9 Cu–Se (2.40 Å) and 2.9 In–Se (2.60 Å) bonds per nm², for the two new faces together.", "The slab's two sides differ, so its energy and stress are their means, and any pair of numbers is in the order of the terminations.", "The slab is bare and stoichiometric. A learned potential (PET-OMat) chose its cut.", "The remaining notes are on the crystal's structure and ground state.", "r²SCAN+rVV10 puts Cu's and Ag's filled d levels too high, so such a compound's gap is typically 0.6 to 1.1 eV too narrow, and can close."], "caution": "Some of these results are doubtful; see the notes after them.", "structure": {"cell": {"a": 5.744, "c": 10.655}, "sites": [["Cu", "2a", 0, 0, 0], ["In", "2b", 0, 0, 0.5], ["Ge", "2c", 0, 0.5, 0.25], ["Se", "8g", 0.2372, 0.232, 0.137]], "relaxed_in": "r²SCAN+rVV10", "starting_structure": "a calculated one from the Materials Project", "slab": {"atoms": 28, "thickness_A": 20.2, "surface_cell": {"a": 5.74, "b": 6.7, "gamma": 115.4}}}, "values": {"mean_surface_energy_J_per_m2": null, "ionisation_energy_eV": null, "electron_affinity_eV": null}, "ground_state": {"method": "r²SCAN+rVV10", "program": "dft", "energy_above_hull_meV_per_atom": 0, "magnetic_order": "none"}, "notes_on_the_results": {"notes": ["As cut, the slab has an electric field inside, from a polar cut or from charge that passes between its sides, and it wasn't relaxed. Another termination of this face needn't have one. Such a field tilts a slab's levels, and makes its energy depend on its thickness. So its figures are unreliable, and none is given as a value."], "on_the_method": {"known_error": "None applies, since it gives no value."}}, "run_times": {"this_property": ["The learned potential PET-OMat, first guess at the structure, which DFT may not use (7 atoms): 10 s on 4 vCPUs (AMD EPYC).", "The learned potential PET-OMat, screening and relaxations of candidate slabs, 3 runs (at most 128 atoms): from 49 s (1 face) to 5.8 min (13 faces) on 16 vCPUs (AMD EPYC), summing to 8.1 min.", "r²SCAN+rVV10 relaxation in a fixed cell, 9 runs (cell with vacuum): from 21 s (21 atoms, 9 k-points, 5 steps) to 5.3 min (56 atoms, 21 k-points, 7 steps) on 16 vCPUs (AMD EPYC), summing to 15 min.", "r²SCAN+rVV10 single point, 22 runs: from 17 s (28 atoms, 16 k-points, cell with vacuum) to 5.0 min (56 atoms, 50 k-points, cell with vacuum) on 16 vCPUs (AMD EPYC), summing to 29 min.", "r²SCAN+rVV10 single point, 7 runs: from 15 s (7 atoms, 60 k-points) to 47 s (28 atoms, 6 k-points, cell with vacuum) on 4 vCPUs (AMD EPYC), summing to 3.0 min.", "r²SCAN+rVV10 single point with band energies, 3 runs (cell with vacuum): from 71 s (28 atoms, 16 k-points, bands at 38 k-points) to 2.4 min (56 atoms, 8 k-points, bands at 22 k-points) on 16 vCPUs (AMD EPYC), summing to 4.9 min.", "r²SCAN+rVV10 single point with band energies, 2 runs (7 atoms, bands at 1 k-point): 10 s (4×4×4 k-mesh) and 11 s (5×5×5 k-mesh) on 4 vCPUs (AMD EPYC).", "HSE06 single point with band energies (7 atoms, 5×5×5 k-mesh, bands at 2 k-points): 23 s on 16 vCPUs (AMD EPYC).", "HSE06 single point, 4 runs (cell with vacuum): from 53 s (21 atoms, 9 k-points) to 9.2 min (42 atoms, 8 k-points) on 16 vCPUs (AMD EPYC), summing to 15 min.", "Together these used 19 vCPU-hours.", "These runs were for 5 cuts of its faces together."]}}